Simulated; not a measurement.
{"formula": "BP", "space_group": "P6_3mc", "property": "point defect", "of": {"defect": "B vacancy"}, "method": {"name": "r²SCAN supercell at one k-point, searched from several starting structures in PBEsol, corrected for its size, and set against HSE06's band edges", "program": "VASP 6.6.1, with our DFT code for the band edges and the permittivity, and pydefect 0.10.1 for the correction", "known_error": "This sort of defect wasn't checked systematically, but donors' levels deeper than 0.1 eV were 0.4 eV from measured ones on average, and anion vacancies' 0.6 eV; formation energies were 0.5 eV off for Schottky and Frenkel pairs, nearly all in halides, and a like calculation of neutral oxygen vacancies was 0.8 eV off."}, "notes": ["Charges from +1 to −3 were calculated, in a supercell of 72 atoms whose images lie 9.6 Å apart. There, at one mean-value k-point, away from Γ, VASP relaxed 26 defect structures with PBEsol, and then, with r²SCAN, the best at each charge that the defect held. A relaxation stops, often at its first step in the second functional, once it is predicted to gain under 4 meV more in the first or 8 meV in the second, and that gain is counted. One that runs out of steps may have up to 50 meV left. The size correction (after Kumagai and Oba) uses a static permittivity of 8.6 to 9.1 by axis.", "The remaining notes are on the crystal's structure and ground state.", "A real form can lie above another if it is made at high pressure or temperature. DFT can also misrank two forms, as r²SCAN puts rutile above anatase, and hcp Co above bcc.", "The gap in r²SCAN is typically 20 to 30% too narrow, by our tests."], "caution": "Some of these results are doubtful; see the notes after them.", "values": {"host_band_gap_eV": 1.71, "stable_charges": [0, -1, -2], "further_charges_may_be_stable": true, "transition_levels": [{"charges": "0/-1", "above_valence_band_eV": 0.82, "below_conduction_band_eV": 0.89}, {"charges": "-1/-2", "above_valence_band_eV": 1.48, "below_conduction_band_eV": 0.23}], "formation_energy_with_fermi_level_at_valence_band_top_eV": {"0": 3.1, "-1": 3.92, "-2": 5.41, "-3": 7.77}, "formation_energy_with_fermi_level_in_mid_gap_eV": 3.07, "growth_for_these_energies": {"favours_the_defect": "most", "chemical_potentials_from_elements_at_0_K_eV": {"B": -0.94}, "in_equilibrium_with": ["elemental P"]}, "opposite_growth": {"chemical_potentials_from_elements_at_0_K_eV": {"B": -0.27}, "in_equilibrium_with": ["solid B₆P from the Materials Project"], "adds_to_formation_energy_eV": 0.67}, "unpaired_electrons": {"0": 1, "-1": 0, "-2": 1}, "capture_of_a_carrier": {"charge_before": 0, "captures": "electron", "zero_phonon_line_eV": 0.89, "relaxation_energy_eV": 0.15, "mean_phonon_energy_meV": 52, "huang_rhys_factor": 2.8, "classical_barrier_to_nonradiative_capture_eV": 0.93, "emission_peak_if_radiative_eV": 0.74, "emission_width_at_300_K_eV": 0.24}}, "structure": {"cell": {"a": 3.191, "c": 5.295}, "sites": [["B", "2b", "1/3", "2/3", 0], ["P", "2b", "1/3", "2/3", 0.3742]], "relaxed_in": "r²SCAN", "starting_structure": "a calculated one from the Materials Project"}, "ground_state": {"method": "r²SCAN", "program": "our DFT code", "energy_above_hull_meV_per_atom": 14, "magnetic_order": "none"}, "notes_on_the_results": {"notes": ["Aligned by the mean electrostatic potential, HSE06's valence-band top lies 0.38 eV below r²SCAN's, and its conduction-band bottom 0.11 eV above r²SCAN's, whose gap is 1.22 eV with the supercell's settings. Unless it is said below, a deep level stays put while those edges move, so its depth changes by that edge's shift.", "No positive state was found to be stable in the gap (though the crossing (+1/0) lies only 0.27 eV inside the valence band).", "At a charge of −2, with one unpaired electron and 52% of the atoms' spin on two P, its 4 nearest P (at first 1.96 Å away) move about 0.05 Å inwards. At a charge of −1, its 4 nearest P (at first 1.96 Å away) move by under 0.05 Å on average. At a charge of 0, with one unpaired electron and 60% of the atoms' spin on three P, its 4 nearest P (at first 1.96 Å away) move about 0.05 Å outwards.", "At a charge of 0 the defect can capture an electron from the conduction-band bottom, which frees 0.89 eV. The atoms then move, by 1.1 amu^½ Å in mass-weighted distance, and give 0.15 eV to phonons, so the emission peaks at 0.74 eV. By the forces that set off that motion, the phonons' mean energy is 52 meV, and so the Huang–Rhys factor is 2.8. That makes the band 0.21 eV wide at half its height in the cold, and 0.24 eV at 300 K. The two states' parabolas cross 0.93 eV up, which is the classical barrier to capture without light. Any error in HSE06's gap passes into these energies. Stiff modes rule the phonons' mean energy, so the Huang–Rhys factor is a lower bound. In our tests in GaN, this method's emission peaks were 0.15 to 0.9 eV too low.", "At a charge of −1 or above, the vacancy's holes can bond the anions around it in many ways. So further starting structures brought those anions together, or moved one towards the empty site. The most promising new structures, if any, were also relaxed in r²SCAN, and count where it finds them clearly lower. A still lower one isn't ruled out. That near the conduction-band bottom, and at so high a charge, (−1/−2) may not lie in the gap at all, given the error of the correction for the cell's size.", "These further numbers aren't settled. At a charge of 0 the search for a trapped hole found one that is bound by 0.67 eV, but only 23% of it lies on its leading atom. The distortion that traps the hole costs 0.12 eV, so that its light would peak at 0.93 eV.", "The closed shell at a charge of −3 didn't come out stable, but may be, since in r²SCAN the size correction and the valence-band top's move to HSE06's come to over two thirds of its level's height.", "These numbers aren't settled, and are only for information. With the Fermi level at the valence-band top, the formation energy came out at 3.37 eV at a charge of +1.", "The size correction reaches 2.3 eV, so the energy at a charge of −3 is less sure.", "The remaining notes are on the crystal's structure and ground state.", "The crystal lies 14 meV per atom above another structure of this formula, a measured one (COD 9008835) in space group F-43m."]}, "run_times": {"this_property": ["Our DFT code, r²SCAN single point (4 atoms, 245 k-points): 3 s on 4 vCPUs (Intel Xeon 6975P-C).", "Our DFT code, HSE06 single point with band energies (4 atoms, 405 k-points, bands at 1 k-point): 20 s on 16 vCPUs (Intel Xeon).", "Our DFT code, r²SCAN single point with band energies (4 atoms, 486 k-points, bands at 4 k-points): 3 s on 4 vCPUs (Intel Xeon 6975P-C).", "Our DFT code, r²SCAN DFPT Γ-point phonons, permittivity and Born charges with their ground state (4 atoms, 405 k-points, further k-points of its own for the field's response): 23 s on 4 vCPUs (Intel Xeon).", "pydefect, finite-size charge corrections, 34 runs: 2 to 3 s each on 4 vCPUs, summing to 74 s.", "Its runs, timed or not, include those on the perfect crystal, and any on an element, but not those behind its hull of competing phases."]}}